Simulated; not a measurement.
{"formula": "Cd7(HPO4)2(PO4)2(SeO3)2", "space_group": "P2_1/c", "property": "Bader charges", "method": {"name": "r²SCAN, with Bader's analysis of the density", "program": "our DFT code", "known_error": "In our tests on over 100 crystals, our DFT code's and VASP's mean charges of an element differed by 0.01 e in the median, and by about 0.3 e at most, in perchlorates, where our DFT code's match a calculation with all the electrons."}, "notes": ["Sites are numbered by element in the order of the structure's list, and are given only where an element's atoms differ by 0.05 e or more.", "A Bader charge is not an oxidation state: in a salt it's usually smaller, and in an alloy it also counts how the atoms share the space.", "Our own script averages the atoms' charges, and gives any maximum of the density on a bond between two like atoms of a non-metal or metalloid to those atoms.", "The remaining notes are on the crystal's structure and ground state.", "The gap in r²SCAN is typically 20 to 30% too narrow, by our tests."], "structure": {"cell": {"a": 14.208, "b": 6.829, "c": 10.326, "beta": 103.1}, "sites": [["Cd", "2a", 0, 0, 0], ["Cd", "4e", 0.2455, 0.0184, 0.1699], ["Cd", "4e", 0.3221, 0.5113, 0.3201], ["Cd", "4e", 0.4264, 0.1559, 0.5609], ["H", "4e", 0.0461, 0.1, 0.6856], ["P", "4e", 0.1082, 0.6932, 0.267], ["P", "4e", 0.4351, 0.6616, 0.6255], ["Se", "4e", 0.1939, 0.1233, 0.4719], ["O", "4e", 0.0247, 0.7118, 0.3361], ["O", "4e", 0.097, 0.4994, 0.1805], ["O", "4e", 0.1078, 0.6374, 0.6674], ["O", "4e", 0.144, 0.1562, 0.9871], ["O", "4e", 0.2074, 0.6927, 0.3626], ["O", "4e", 0.2729, 0.1737, 0.3701], ["O", "4e", 0.2813, 0.1394, 0.6181], ["O", "4e", 0.3605, 0.7122, 0.7081], ["O", "4e", 0.3947, 0.0197, 0.0401], ["O", "4e", 0.4463, 0.6693, 0.0307], ["O", "4e", 0.4663, 0.1136, 0.7831]], "relaxed_in": "r²SCAN", "starting_structure": "a measured one from the Crystallography Open Database"}, "values": {"mean_charges_e": {"Cd": 1.42, "H": 0.67, "P": 3.87, "Se": 2.09, "O": -1.41}, "charges_of_unlike_sites_e": {"Cd1": 1.46, "Cd2": 1.4, "Cd3": 1.44, "Cd4": 1.42, "O1": -1.52, "O2": -1.49, "O3": -1.5, "O4": -1.14, "O5": -1.51, "O6": -1.16, "O7": -1.15, "O8": -1.5, "O9": -1.51, "O10": -1.5, "O11": -1.52}, "mean_basin_volumes_Å3": {"Cd": 15.1, "H": 1.4, "P": 2.8, "Se": 16.5, "O": 15.2}}, "ground_state": {"method": "r²SCAN", "program": "our DFT code", "energy_above_hull_meV_per_atom": 0, "magnetic_order": "none"}, "run_times": {"this_property": ["Our DFT code, r²SCAN single point with Bader charges (74 atoms, 50 k-points): 2.3 min on 16 vCPUs (Intel Xeon)."]}}